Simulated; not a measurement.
{"formula": "Ag2Se", "space_group": "Pnma", "property": "Seebeck coefficient against doping and temperature", "of": {"carriers": "holes"}, "method": {"name": "Boltzmann equation at a constant relaxation time, on r²SCAN's bands with spin–orbit coupling", "program": "The DFT code and BoltzTraP2 26.3.1", "known_error": "In our tests on six undoped semimetals at 300 K, it had the wrong sign in four, and missed the measured coefficients by 9 to 177 μV/K. In later tests with the DFT code on ScAs and WSi₂, whose bands overlap by over 1 eV, it had the right signs, and missed their small coefficients by up to 7 μV/K. In our tests on 18 doped crystals with gaps under 1 eV in r²SCAN, it missed 76 measured coefficients by 24 μV/K in the median, and nine in ten by under 100."}, "notes": ["BoltzTraP2 interpolated the bands from 549 k-points that symmetry leaves distinct, and misses further points near the edges by about 1 meV.", "Each mass is that of one parabolic band with as many holes and the same conductivity or Seebeck coefficient. Those are of the holes alone, and count the undoped crystal's own among them.", "The values without an axis are for grains of all orientations side by side.", "While one sign of carrier conducts, the coefficient depends on how the relaxation time changes with energy, and not on its length. The second set of values has scattering in proportion to the density of states, which in doped crystals missed measurements by more, nearly always falling short, and sometimes had the wrong sign.", "Doping only moves the Fermi level in the static crystal's bands, which is crude at 10²¹ per cm³. Phonon drag and polarons are left out, and whether the crystal can be so doped or so heated isn't calculated.", "The remaining notes are on the crystal's structure and ground state.", "r²SCAN puts Cu's and Ag's filled d levels too high, so such a compound's gap is typically 0.6 to 1.1 eV too narrow, and can close."], "caution": "Some of these results are doubtful; see the notes after them.", "values": {"net_doping_per_cm3": [1e+18, 1e+19, 1e+20, 1e+21], "seebeck_coefficient_microvolt_per_K": {"300 K": [34, 172, 206, 68], "600 K": [23, 47, 189, 116], "900 K": [16, 26, 112, 145]}, "seebeck_coefficient_with_scattering_by_density_of_states_microvolt_per_K": {"300 K": [-176, -138, 112, 49], "600 K": [-139, -141, -102, 75], "900 K": [-121, -122, -126, 43]}, "seebeck_coefficient_by_axis_microvolt_per_K": {"a": {"300 K": [-122, 3, 214, 81], "600 K": [-85, -71, 100, 133], "900 K": [-70, -65, 6, 155]}, "b": {"300 K": [144, 245, 191, 49], "600 K": [78, 101, 200, 96], "900 K": [51, 61, 137, 130]}, "c": {"300 K": [78, 206, 217, 75], "600 K": [95, 120, 228, 122], "900 K": [87, 98, 175, 150]}}, "conductivity_over_relaxation_time_1e18_per_ohm_m_s": {"300 K": [1.0, 1.1, 5.8, 44], "600 K": [4.6, 4.6, 6.5, 41], "900 K": [9.2, 9.1, 9.9, 38]}, "conductivity_over_relaxation_time_by_axis_1e18_per_ohm_m_s": {"a": {"300 K": [0.98, 0.82, 2.8, 25], "600 K": [5.2, 4.9, 4.5, 25], "900 K": [11, 10, 9.2, 25]}, "b": {"300 K": [0.92, 1.2, 7.2, 42], "600 K": [3.8, 3.9, 6.5, 37], "900 K": [7.2, 7.2, 8.5, 33]}, "c": {"300 K": [1.2, 1.4, 7.3, 64], "600 K": [4.9, 5.0, 8.4, 60], "900 K": [9.5, 9.7, 12, 56]}}, "undoped_seebeck_coefficient_microvolt_per_K": {"300 K": 16, "600 K": 21, "900 K": 15}, "undoped_seebeck_coefficient_with_scattering_by_density_of_states_microvolt_per_K": {"300 K": -177, "600 K": -139, "900 K": -121}, "undoped_seebeck_coefficient_by_axis_microvolt_per_K": {"a": {"300 K": -132, "600 K": -87, "900 K": -71}, "b": {"300 K": 126, "600 K": 75, "900 K": 50}, "c": {"300 K": 60, "600 K": 93, "900 K": 86}}, "undoped_conductivity_over_relaxation_time_1e18_per_ohm_m_s": {"300 K": 1.0, "600 K": 4.6, "900 K": 9.2}, "undoped_conductivity_over_relaxation_time_by_axis_1e18_per_ohm_m_s": {"a": {"300 K": 1.0, "600 K": 5.2, "900 K": 11}, "b": {"300 K": 0.91, "600 K": 3.8, "900 K": 7.2}, "c": {"300 K": 1.2, "600 K": 4.9, "900 K": 9.5}}, "undoped_carriers_of_each_sign_per_cm3": {"300 K": 6.6e+18, "600 K": 3.4e+19, "900 K": 7.4e+19}, "fermi_level_below_the_valence_band_top_eV": {"300 K": [-0.06, -0.05, 0.01, 0.13], "600 K": [-0.11, -0.1, -0.04, 0.12], "900 K": [-0.15, -0.14, -0.1, 0.09]}, "conductivity_mass_in_electron_masses": {"300 K": [0.47, 0.48, 0.5, 0.64], "600 K": [0.58, 0.58, 0.59, 0.69], "900 K": [0.67, 0.67, 0.68, 0.75]}, "seebeck_mass_in_electron_masses": {"300 K": [2.2, 2.2, 2.3, 2.3], "600 K": [2.3, 2.3, 2.3, 2.2], "900 K": [2.2, 2.2, 2.2, 2.1]}, "highest_power_factor_over_relaxation_time_1e10_W_per_m_K2_s": {"300 K": 28, "600 K": 59, "900 K": 81}, "doping_at_that_power_factor_per_cm3": {"300 K": 3e+20, "600 K": 6e+20, "900 K": 1e+21}, "seebeck_coefficient_at_that_power_factor_microvolt_per_K": {"300 K": 140, "600 K": 149, "900 K": 145}, "gap_of_these_bands_eV": 0.08}, "structure": {"cell": {"a": 7.163, "b": 4.887, "c": 6.993}, "sites": [["Ag", "4c", 0.0763, 0.25, 0.2012], ["Ag", "4c", 0.3899, 0.25, 0.9292], ["Se", "4c", 0.2823, 0.25, 0.5307]], "relaxed_in": "r²SCAN", "starting_structure": "a calculated one from the Open Quantum Materials Database"}, "ground_state": {"method": "r²SCAN", "program": "dft", "energy_above_hull_meV_per_atom": 9, "magnetic_order": "none"}, "notes_on_the_results": {"notes": ["The undoped crystal's own electrons and holes change the coefficient by 10 μV/K or more up to 10¹⁹ per cm³ at 300 K, up to 10²⁰ at 600 K and up to 10²⁰ at 900 K, and the second set's often at heavier doping and lower temperature too. Those values hang on the gap, and on giving electrons and holes the same relaxation time. r²SCAN usually makes a gap too narrow. HSE06 gives these bands a gap of 0.28 eV.", "The bands have a gap of 0.08 eV, against a gap of 0.08 eV without spin–orbit coupling. A narrow gap or an overlap can change much with the method, and these results with it.", "Within 0.3 eV of their top, the valence bands have maxima at a point near k = (0, 0.1, 0.22) (4 valleys), at the zone-boundary point k = (0, 0.5, 0.5) (one valley, shared by 2 bands) and at Γ (one valley, 0.13 eV lower). Here k is in the reciprocal axes of the conventional cell. Valleys with a barrier of under 15 meV between them count as one.", "The undoped values hang on the gap, and the coefficient above all on the assumption that electrons and holes have the same relaxation time. At 300, 600 and 900 K the two sets disagree even in its sign, so the bands alone don't settle it.", "The highest power factor is sought among the dopings of 10¹⁷ to 10²¹ per cm³ that give the coefficient the carriers' own sign, and leave the Fermi level within 0.5 eV of the gap. At 900 K it is still rising at one of those limits.", "The remaining notes are on the crystal's structure and ground state.", "The crystal lies 9 meV per atom above another structure of this formula, a measured one (COD 2230972) in space group P2_12_12_1."]}, "run_times": {"this_property": ["r²SCAN+SOC single point with band energies, 5 runs (12 atoms, 72 k-points): from 23 s (bands at 39 k-points) to 69 s (bands at 171 k-points) on 16 vCPUs (AMD EPYC), summing to 4.1 min.", "BoltzTraP2, band interpolation and Boltzmann transport (12 atoms, 9 bands, 549 irreducible k-points): 12 s on 4 vCPUs (AMD EPYC).", "BoltzTraP2, band interpolation and search for valleys (12 atoms, 9 bands, 549 irreducible k-points): 10 s on 4 vCPUs (AMD EPYC).", "Together these used 67 vCPU-minutes."]}}